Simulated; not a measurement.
{"formula": "BaPbI", "space_group": "R-3m", "property": "band gap", "method": {"name": "HSE06, without phonons or spin–orbit coupling, but for the values that name the coupling", "program": "dft", "known_error": "In our tests HSE06 closed several narrow gaps, of up to 0.3 eV, and an optical one of 0.75 eV. A zero can also be false where the real crystal has a lower symmetry."}, "notes": ["The calculation keeps the crystal's symmetry, so it could miss a gap that needs orbitals or charges to order, or atoms to pair.", "The change that spin–orbit coupling makes to the gap is from HSE06 made self-consistent with it.", "A gap that the coupling opens usually lies between inverted bands.", "The remaining notes are on the crystal's structure and ground state.", "The ground state's two gaps alone don't show whether spin–orbit coupling has inverted the bands."], "caution": "The crystal's structure or ground state is in some doubt; see the notes after the results.", "values": {"band_gap_eV": 0.0, "band_gap_with_spin_orbit_eV": 0.21}, "structure": {"cell": {"a": 4.938, "c": 36.996}, "sites": [["Ba", "6c", 0, 0, 0.0728], ["Pb", "6c", 0, 0, 0.3504], ["I", "6c", 0, 0, 0.2099]], "relaxed_in": "r²SCAN+rVV10", "starting_structure": "a calculated one from the Alexandria database"}, "ground_state": {"method": "r²SCAN+rVV10", "program": "dft", "energy_above_hull_meV_per_atom": 75, "band_gap_eV": 0.0, "band_gap_with_spin_orbit_eV": 0.2, "magnetic_order": "none"}, "notes_on_the_results": {"notes": ["The valence and conduction bands overlap, by at least 0.06 eV.", "The remaining notes are on the crystal's structure and ground state.", "The ground state's bands, in r²SCAN+rVV10, touch or overlap only slightly, and that functional can close a real gap."]}, "run_times": {"this_property": ["HSE06 single point with band energies (6 atoms, 100 k-points, bands at 4 k-points): 59 s on 16 vCPUs (AMD EPYC).", "HSE06+SOC single point with band energies, 6 runs (6 atoms, 100 k-points): from 2.5 min (bands at 19 k-points) to 5.1 min (bands at 2 k-points) on 32 vCPUs (AMD EPYC), summing to 22 min.", "Together these used 12 vCPU-hours."]}}